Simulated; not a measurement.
{"formula": "La5Co2Cu5", "space_group": "C2/m", "property": "plasma frequency and Fermi velocity", "method": {"name": "r²SCAN", "program": "The DFT code and BoltzTraP2 26.3.1", "known_error": "In our tests on 28 metals, its plasma frequencies missed the measured ones by 13% in the median and were mostly too high, most of all in the magnets Fe and FeSn, at 1.7 and 2.6 times the measured."}, "notes": ["BoltzTraP2 interpolated the bands from 1789 irreducible k-points. The sums over the Fermi surface are at 300 K, without spin–orbit coupling. The plasma frequency is Drude's, unscreened. All electrons are taken to have one mean free path λ, which isn't calculated. Correlations that make electrons heavier are left out.", "These are the figures of the magnetic order that is given, and can change much with that order.", "The remaining notes are on the crystal's structure and ground state.", "r²SCAN puts the magnetic metals Cr, Fe and Co too low in energy beside many of their compounds, so one that has been made can seem unstable, most of all where that element is among its competing phases.", "r²SCAN can give a metal moments that are too large, or that the real one lacks, and can choose the wrong order."], "values": {"plasma_frequency_eV": 1.97, "rms_fermi_velocity_1e5_m_per_s": 1.99, "resistivity_times_mean_free_path_1e-16_ohm_m2": 28.0, "lowest_plasma_frequency_eV": 1.73, "highest_plasma_frequency_eV": 2.11, "resistivity_times_mean_free_path_along_best_axis_1e-16_ohm_m2": 25.2, "resistivity_times_mean_free_path_along_worst_axis_1e-16_ohm_m2": 34.2}, "structure": {"cell": {"a": 14.902, "b": 4.259, "c": 11.083, "beta": 130.05}, "sites": [["La", "2a", 0, 0, 0], ["La", "4i", 0.3078, 0, 0.419], ["La", "4i", 0.3822, 0, 0.177], ["Co", "4i", 0.3955, 0, 0.7377], ["Cu", "2c", 0, 0, 0.5], ["Cu", "4i", 0.0654, 0, 0.3309], ["Cu", "4i", 0.2877, 0, 0.8368]], "relaxed_in": "r²SCAN", "starting_structure": "a calculated one from the Alexandria database"}, "ground_state": {"method": "r²SCAN", "program": "dft", "energy_above_hull_meV_per_atom": 118, "magnetic_order": "antiferromagnetic"}, "notes_on_the_results": {"notes": ["The plasma frequency is 2.11 eV along b, 2.06 at 6° from the normal to the bc plane and 1.73 at 6° from c, with a root mean square of 1.97. On their own k-mesh, these sums have 0.84 states per eV and atom at the Fermi level.", "The resistivity times λ is 25.2 × 10⁻¹⁶ Ω m² along b, 26.1 at 10° from the normal to the bc plane and 34.2 at 10° from c, with a harmonic mean of 28.0."]}, "run_times": {"this_property": ["r²SCAN single point with band energies, 12 runs (12 atoms, 375 k-points, spin-polarised): from 55 s (bands at 85 k-points) to 6.4 min (bands at 320 k-points) on 16 vCPUs, summing to 36 min.", "BoltzTraP2, band interpolation and Boltzmann transport, 4 runs (12 atoms, 16 bands): from 4 s (85 irreducible k-points) to 15 s (1,789 irreducible k-points) on 4 vCPUs (Intel Xeon), summing to 28 s.", "Together these used 9.6 vCPU-hours."]}}